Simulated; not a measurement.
{"what": "The least recoil energy that knocks Cl off a surface, as in sputtering and in the ion step of plasma atomic layer etching", "surface": "Ge(100)-(2×1), with one Cl on each dimer atom", "kick": "It's given to the Cl atom, 25° from the outward normal, towards one azimuth that was drawn at random from those with no atom straight ahead.", "series": "Other records change the material, its ending, the modifier, its coverage, the kicked atoms or the angle.", "method": "Born–Oppenheimer molecular dynamics in plane-wave PAW DFT, with r²SCAN in VASP, a cutoff of 400 eV and no dipole correction. It has a shifted 2×2 mesh, Gaussian smearing of 0.08 eV, whose free energy it follows, and the PAW files Cl, Ge and H.", "search": "The kicked atoms are given one common velocity, and the rest start still, at 0 K. Velocity Verlet moves them on VASP's forces, with no thermostat and a time step that keeps each move under about 0.1 Å. As bonds stretch, the electrons are solved again from spin-polarised starts, and a lower state is taken. A trial near the threshold then goes back to about where that state became the lower. The energy that it still gains is added to the outward motion of the kicked atoms and their ligands. A trial ends once the leading atom has turned back, or has come clear, with whatever it carries, by 2.5 Å more than the covalent radii's sum and at least 4 Å, or by 0.8 Å less once it's over the whole slab and pulled by under 0.2 eV/Å. One that does neither in 1.6 ps or 700 steps, or that nears the slab's next image, counts as not leaving. One that is clear counts as leaving if it has energy to spare. That is its kinetic energy along the normal, less the binding that remains and the numerical drift of the total energy, of which a hot molecule, or one with atoms that weren't kicked, is charged only its rise's share. The binding comes from the slab and the fragment calculated apart, each neutral and as it stands. Kicks are tried until one that takes it off and one that doesn't lie within 6%. That assumes that a stronger kick never does less, which can fail where the atom runs into others or can take them with it. Where that seemed likely, a weaker kick was tried too.", "limits": "This is one site and one direction, and counts only the first flight. What leaves is taken to be neutral, and the electrons stay in their lowest state that was found. Their total spin is free to change, which a real flight may be too quick for, and would then cost more. There are no vibrations, which would spread the threshold, and no spin–orbit coupling, which would lower it for a heavy open-shell atom. It isn't the ion energy at which sputtering begins, since an ion passes on only part of its energy, and that has to be turned outwards.", "check_against_measurements": "Three thresholds in r²SCAN were checked against electron-beam damage. A threshold's largest part is the energy to free an atom, which was checked by 24 elements' cohesive energies, without zero-point or spin–orbit terms. In r²SCAN those are a mean of 0.36 eV (6%) off, and the differences between elements 0.51 eV (25%), of which 94% have the right sign. The three thresholds meet the marks that were set beforehand, but those differences miss theirs, of 20%, so a comparison between elemental solids is rough. Its bonds to other elements weren't checked.", "slab": "Cl₈Ge₅₆H₁₆, over 128 Å². The slab was cut from the bulk crystal, with 7 atomic layers and an H-capped back. The lowest 2 layers and their H are held. Its lattice is r²SCAN+rVV10's, from our DFT code. Its free atoms were relaxed in r²SCAN in VASP, to a largest force of 0.03 eV/Å.", "threshold_in_r²SCAN": {"eV": 4.47, "between_eV": [4.367, 4.607], "found": "where the spare energy vanishes, by interpolation", "the_Cl_leaves_just_above_it_as": "Cl", "ratio_to_the_frozen_removal_energy": 1.27}, "the_kicked_atoms": {"about": "In r²SCAN, before the kick. Bonds are judged by distance, up to 1.25 times the covalent radii's sum, but none is counted between a compound's cations, and only one for an H on a non-metal. Bader's charges scatter by about 0.1 e between like atoms, and divide a bond between the host's own atoms unreliably.", "kicked_mass_Da": 35.5, "depth_of_the_Cl_under_the_highest_atom_Å": 0.0, "bonds_to_the_rest_Å": {"Cl–Ge": [2.16]}, "Bader_charges_e": {"the_kicked_Cl": -0.49, "mean_of_the_atoms_that_hold_it": {"Ge": 0.48}}, "the_slab's_gap_on_these_k_points_eV": 1.35}, "frozen_removal_energy": {"about": "The energy to take the kicked atoms far away with every atom frozen, theirs and the slab's, as single points on the r²SCAN structure. The slab and the free atoms are each neutral, and each the lowest that a few starting spins led to. The other methods start from r²SCAN's electronic states, and only rVV10 has long-range dispersion. Nothing relaxes, so it's more than a desorption energy.", "eV": {"r²SCAN": 3.52, "r²SCAN+rVV10": 3.63, "PBEsol": 3.77, "RPBE": 3.24, "HSE06": 3.5}, "the_methods": "agree that it costs energy", "spread_eV": 0.53, "spread_%_of_r²SCAN's": 15.0, "moments_in_r²SCAN_μB": {"free Cl": 1, "the slab that is left": 1.0}}, "trials_in_r²SCAN": [{"kick_eV": 4.367, "outcome": "Cl comes clear, but would fall back", "after_fs": 172, "steps_calculated": 52, "highest_rise_Å": 2.74, "kinetic_energy_along_the_normal_eV": 0.08, "binding_that_remains_eV": 0.17, "spare_eV": -0.06, "gained_by_changes_of_spin_state_eV": 0.04, "drift_of_the_total_energy_%_of_the_kick": -0.8}, {"kick_eV": 4.607, "outcome": "Cl leaves", "after_fs": 112, "steps_calculated": 41, "highest_rise_Å": 2.57, "kinetic_energy_along_the_normal_eV": 0.32, "binding_that_remains_eV": 0.24, "spare_eV": 0.08, "gained_by_changes_of_spin_state_eV": 0.04, "drift_of_the_total_energy_%_of_the_kick": -0.1}, {"kick_eV": 4.902, "outcome": "Cl leaves", "after_fs": 85, "steps_calculated": 36, "highest_rise_Å": 2.38, "kinetic_energy_along_the_normal_eV": 0.6, "binding_that_remains_eV": 0.26, "spare_eV": 0.35, "gained_by_changes_of_spin_state_eV": 0.03, "drift_of_the_total_energy_%_of_the_kick": -0.1}, {"kick_eV": 5.767, "outcome": "Cl leaves", "after_fs": 69, "steps_calculated": 35, "highest_rise_Å": 2.44, "kinetic_energy_along_the_normal_eV": 1.34, "binding_that_remains_eV": 0.24, "spare_eV": 1.09, "gained_by_changes_of_spin_state_eV": 0.03, "drift_of_the_total_energy_%_of_the_kick": 0.1}], "the_slowest_flight_that_left": {"about": "In r²SCAN, after the kick of 4.607 eV. The rise, the kinetic energy and the pull are along the normal, for the centre of mass of the kicked atoms with any ligands that hung on them, less any that have broken away. Their moment is that within the PAW spheres, which hold only part of it.", "columns": ["fs", "rise_Å", "kinetic_energy_eV", "the_cell's_potential_energy_eV", "pull_back_eV_per_Å", "moment_μB"], "rows": [[12.36, 0.53, 2.87, 0.84, 2.44, 0.0], [27.53, 1.06, 1.66, 1.95, 2.04, 0.0], [46.31, 1.54, 0.84, 2.77, 1.4, 0.0], [73.13, 2.02, 0.45, 3.31, 0.47, 0.47], [108.07, 2.52, 0.32, 3.47, 0.14, 0.51]], "hardest_pull_eV_per_Å": 2.45, "at_a_rise_of_Å": 0.61, "as_Cl_comes_clear": {"angle_from_the_normal_deg": 54, "kinetic_energy_of_its_sideways_motion_eV": 0.59, "kinetic_energy_of_the_slab_eV": 0.22, "largest_move_of_an_atom_of_the_slab_Å": 0.5}}, "least_energy_of_a_particle_that_could_give_the_kick": {"about": "By the kinematics of one elastic head-on collision, from the r²SCAN threshold. They hold only for one direct hit from behind the atom, as by an electron that has crossed a thin foil, and aren't thresholds for a plasma's ions.", "an_ion_eV": {"He": 12.3, "Ne": 4.83, "Ar": 4.49, "Kr": 5.35, "Xe": 6.68}, "an_electron_keV": 67.7}, "tests_of_the_method": {"The frozen removal energy in r²SCAN on a Γ-centred 3×3 mesh": {"eV": 3.52, "difference_eV": 0.0, "difference_%": 0.0}}, "structure": {"about": "In Å, with atoms counted from 0.", "cell": [[11.313, 0.0, 0.0], [0.0, 11.313, 0.0], [0.0, 0.0, 25.3]], "symbols": ["Ge", "Ge", "Ge", "Ge", "Ge", "Ge", "Ge", "Ge", "Ge", "Ge", "Ge", "Ge", "Ge", "Ge", "Ge", "Ge", "Ge", "Ge", "Ge", "Ge", "Ge", "Ge", "Ge", "Ge", "Ge", "Ge", "Ge", "Ge", "Ge", "Ge", "Ge", "Ge", "Ge", "Ge", "Ge", "Ge", "Ge", "Ge", "Ge", "Ge", "Ge", "Ge", "Ge", "Ge", "Ge", "Ge", "Ge", "Ge", "Ge", "Ge", "Ge", "Ge", "Ge", "Ge", "Ge", "Ge", "H", "H", "H", "H", "H", "H", "H", "H", "H", "H", "H", "H", "H", "H", "H", "H", "Cl", "Cl", "Cl", "Cl", "Cl", "Cl", "Cl", "Cl"], "positions": [[8.485, 5.657, 2.937], [0.0, 8.485, 2.937], [8.485, 0.0, 2.937], [0.0, 2.828, 2.937], [2.828, 5.657, 2.937], [5.657, 8.485, 2.937], [2.828, 0.0, 2.937], [5.657, 2.828, 2.937], [9.899, 4.243, 4.351], [1.414, 7.071, 4.351], [9.899, 9.899, 4.351], [1.414, 1.414, 4.351], [4.243, 4.243, 4.351], [7.071, 7.071, 4.351], [4.243, 9.899, 4.351], [7.071, 1.414, 4.351], [0.019, 5.638, 5.757], [2.848, 8.466, 5.757], [11.294, 0.02, 5.757], [2.808, 2.848, 5.758], [5.637, 5.676, 5.758], [8.465, 8.505, 5.758], [5.676, 11.294, 5.757], [8.504, 2.809, 5.757], [1.414, 4.243, 7.243], [4.242, 7.071, 7.243], [1.414, 9.9, 7.092], [4.242, 1.414, 7.093], [7.071, 4.243, 7.093], [9.899, 7.071, 7.093], [7.07, 9.9, 7.243], [9.899, 1.414, 7.243], [2.828, 5.657, 8.697], [5.656, 8.485, 8.697], [2.829, 0.0, 8.468], [5.657, 2.828, 8.468], [8.485, 5.656, 8.468], [0.0, 8.485, 8.468], [8.485, 0.001, 8.697], [0.0, 2.828, 8.697], [4.305, 4.181, 10.011], [7.133, 7.009, 10.01], [4.179, 9.961, 10.012], [7.008, 1.476, 10.012], [9.836, 4.304, 10.012], [1.352, 7.133, 10.012], [9.961, 9.838, 10.011], [1.477, 1.352, 10.011], [6.18, 5.135, 11.261], [9.009, 7.962, 11.26], [5.133, 0.523, 11.262], [7.96, 3.352, 11.263], [10.79, 6.179, 11.26], [2.304, 9.008, 11.263], [0.523, 10.791, 11.261], [3.351, 2.306, 11.262], [7.637, 4.809, 2.005], [9.333, 6.505, 2.005], [0.848, 9.333, 2.005], [10.465, 7.637, 2.005], [7.639, 10.467, 2.0], [9.331, 0.846, 2.0], [10.467, 1.982, 2.0], [0.846, 3.674, 2.0], [1.982, 4.81, 2.0], [3.674, 6.503, 2.0], [4.81, 7.639, 2.0], [6.503, 9.331, 2.0], [1.98, 10.465, 2.005], [3.676, 0.848, 2.005], [4.809, 1.98, 2.005], [6.505, 3.676, 2.005], [5.656, 5.659, 13.287], [8.486, 8.482, 13.288], [5.655, 0.003, 13.29], [8.482, 2.834, 13.291], [11.312, 5.66, 13.289], [2.824, 8.49, 13.292], [-0.001, 0.001, 13.288], [2.828, 2.826, 13.289]], "held_atoms": [0, 1, 2, 3, 4, 5, 6, 7, 8, 9, 10, 11, 12, 13, 14, 15, 56, 57, 58, 59, 60, 61, 62, 63, 64, 65, 66, 67, 68, 69, 70, 71], "kicked_atoms": [75], "direction_of_the_kick": [0.007, 0.423, 0.906], "moves_of_over_0.2_Å_by_the_end_of_the_trial_at_4.607_eV": {"Ge 43": [0.1, 0.09, 0.19], "Ge 51": [0.07, 0.03, 0.49], "Cl 72": [-0.15, 0.13, 0.04], "Cl 75": [-0.32, 2.19, 2.57]}}, "run_times": ["r²SCAN relaxation in VASP (80 atoms): 347 s on 32 vCPUs (Intel Xeon).", "single point in VASP (r²SCAN), 8 runs (79 to 80 atoms): 89 to 963 s each on 32 vCPUs (AMD EPYC, Intel Xeon).", "single points of a free atom or molecule in VASP, in several spin states (r²SCAN) (1 atoms): 31 s on 16 vCPUs (AMD EPYC).", "a leg of a r²SCAN trajectory in VASP, 7 runs (80 atoms): 2,834 to 5,758 s each on 32 vCPUs (AMD EPYC, Intel Xeon).", "single points in VASP (r²SCAN, r²SCAN+rVV10, PBEsol, RPBE), 2 runs (79 to 80 atoms): 145 to 326 s each on 32 vCPUs (AMD EPYC, Intel Xeon).", "single points of a free atom or molecule in VASP, in several spin states (r²SCAN, r²SCAN+rVV10, PBEsol, RPBE) (1 atoms): 41 s on 16 vCPUs (AMD EPYC).", "r²SCAN single point in VASP, with Bader's charges by critic2 (80 atoms): 142 s on 32 vCPUs (AMD EPYC).", "single points in VASP (r²SCAN, HSE06), 2 runs (79 to 80 atoms): 995 to 2,291 s each on 32 vCPUs (AMD EPYC).", "single points of a free atom or molecule in VASP, in several spin states (r²SCAN, HSE06) (1 atoms): 42 s on 16 vCPUs (Intel Xeon)."]}